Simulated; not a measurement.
{"formula": "NiPt3B", "space_group": "R-3m", "property": "orbital make-up of the electronic states", "method": {"name": "r²SCAN, with Löwdin's projections of the states", "program": "our DFT code", "known_error": "In our tests on 61 crystals, our DFT code and VASP agreed within 0.05 eV on a centre and 1 point on a share nine times in ten, but another choice of orbitals often changes a share by 10 to 60% of itself, and typically moves a centre by 0.1 eV, or by 0.3 for an early metal's d and 0.7 for a metal's p."}, "notes": ["Our DFT code projects the states on free atoms' orbitals, made orthogonal by Löwdin's method, and our own script averages over energy, so counts and shares are approximate.", "The values leave out spin–orbit coupling.", "The remaining notes are on the crystal's structure and ground state.", "r²SCAN can give a metal moments that are too large, or that the real one lacks, and can choose the wrong order."], "structure": {"cell": {"a": 5.508, "c": 15.637}, "sites": [["Ni", "6c", 0, 0, 0.0878], ["Pt", "18h", 0.1665, 0.8335, 0.2416], ["B", "6c", 0, 0, 0.3335]], "relaxed_in": "r²SCAN", "starting_structure": "a calculated one from the Alexandria database"}, "values": {"filled_shells": null, "shares_at_the_fermi_level_percent": null}, "ground_state": {"method": "r²SCAN", "program": "our DFT code", "energy_above_hull_meV_per_atom": 72, "magnetic_order": "antiferromagnetic"}, "notes_on_the_results": {"notes": ["A run for this analysis departs from the ground state's: a moment differs by 0.19 μB. So one of the two isn't converged, or they are in different states. For that reason its figures, which follow, don't count as the crystal's values. Filled states per atom, of the shells that this analysis covers, with their centre, and in brackets their mean energies around the 10% and the 90% mark: Ni 3d, 8.8 electrons at −1.55 eV (−3.37 to −0.43); Pt 5d, 8.9 electrons at −3.83 eV (−6.54 to −1.14); B 2p, 2.5 electrons at −5.71 eV (−7.96 to −2.03). Energies are from the Fermi level, and states are counted down to −12 eV, or −17 for B 2p. A shell may have gaps between its marks, and a little weight in a distant band can pull either one far out.", "A run for this analysis departs from the ground state's: a moment differs by 0.19 μB. So one of the two isn't converged, or they are in different states. For that reason its figures, which follow, don't count as the crystal's values. States at the Fermi level, per eV and per atom of each element: Ni 3d 0.747, Pt 5d 0.184 and B 2p 0.043. So the states there are 51% Ni 3d, 38% Pt 5d, 3% B 2p and 8% in other orbitals. All the states, of both spins, per eV and atom: 0.292 at the Fermi level. Below it they average 0.847 over 0.3 eV and 1.221 over 1.5 eV, and above it 0.546 and 0.398. Averaged over about 0.1 eV, the curve that gives those means has 0.794 at its own Fermi level, so the figures at the Fermi level depend much on how the states are smeared and sampled. Within 1.5 eV of the Fermi level, and averaged over about 0.1 eV, that density is highest (1.57) at −1.20 eV. It is lowest (0.26) at the upper end of that range."]}, "run_times": {"this_property": ["Our DFT code, r²SCAN single point with density of states, 2 runs (20 atoms, 1,056-point k-mesh for the density of states, spin-polarised): 6.3 min (210 k-points) and 8.6 min (630 k-points) on 16 vCPUs (Intel Xeon)."]}}